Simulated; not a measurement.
{"formula": "CsSb(PO4)2", "space_group": "P-3", "property": "point defect", "of": {"defect": "N on O's site", "site": ["O", "6g", 0.0551, 0.3498, 0.3745]}, "method": {"name": "HSE06 supercell at one k-point, with the atoms held where r²SCAN left them after a search in PBEsol, and corrected for its size", "program": "VASP 6.6.1, with our DFT code for the band gap and the permittivities, and pydefect 0.10.1 for the correction"}, "notes": ["Charges from +1 to −1 were calculated, in a supercell of 48 atoms whose images lie 9.7 Å apart. There, at one mean-value k-point, away from Γ, VASP relaxed eleven defect structures with PBEsol, and then, with r²SCAN, the best at each charge that the defect held. A relaxation stops, often at its first step in the second functional, once it is predicted to gain under 4 meV more in the first or 8 meV in the second, and that gain is counted. One that runs out of steps may have up to 50 meV left. The size correction (after Kumagai and Oba) uses a static permittivity of 6.0 to 6.7 by axis. Of two sites it is on the one that is lowest at a charge of −1, by 1.64 eV in PBEsol. Its other charges were started only there, and on another site its levels may differ.", "VASP then ran HSE06 on three of the defect's structures and on the perfect cell, with the atoms held. Those are the states that were stable in r²SCAN or might become so, and the hybrid hasn't tested any other charge. The valence-band top is the perfect cell's highest level, moved by r²SCAN's step from its k-point to the true top, and the gap of 5.2 eV is HSE06's by our DFT code. These values leave out spin–orbit coupling, which hardly changes the ground state's gap.", "Only the nearest neighbours are listed, so longer bonds may be left out.", "The remaining notes are on the crystal's structure and ground state.", "The gap in r²SCAN is typically 20 to 30% too narrow, by our tests."], "caution": "Some of these results are doubtful; see the notes after them.", "values": {"host_band_gap_eV": 5.24, "stable_charges": [1, 0, -1], "transition_levels": [{"charges": "+1/0", "above_valence_band_eV": 0.67, "below_conduction_band_eV": 4.57}, {"charges": "0/-1", "above_valence_band_eV": 2.52, "below_conduction_band_eV": 2.71}]}, "structure": {"cell": {"a": 4.851, "c": 9.269}, "sites": [["Cs", "1a", 0, 0, 0], ["Sb", "1b", 0, 0, 0.5], ["P", "2d", "1/3", "2/3", 0.3123], ["O", "2d", "1/3", "2/3", 0.1528], ["O", "6g", 0.0551, 0.3498, 0.3745]], "relaxed_in": "r²SCAN", "starting_structure": "a measured one from the Crystallography Open Database"}, "ground_state": {"method": "r²SCAN", "program": "our DFT code", "energy_above_hull_meV_per_atom": 0, "magnetic_order": "none"}, "notes_on_the_results": {"notes": ["As the Fermi level rises through the gap, the defect's charge goes from +1 to 0, then −1. (+1/0) lies 0.67 eV above the valence-band top and 4.57 eV below the conduction-band bottom. (0/−1) lies 2.52 eV above the valence-band top and 2.71 eV below the conduction-band bottom.", "Counting from the valence-band top, the study from r²SCAN's energies, in the same gap, has (+1/0) at 0.58 eV; (0/−1) at 2.59 eV.", "At a charge of −1, it has 1 P at 1.57 Å and 1 Sb at 1.92 Å, where O had 1 P at 1.56 Å and 1 Sb at 1.96 Å. At a charge of 0, with one unpaired electron and 76% of the atoms' spin on one N, it has 1 P at 1.64 Å and 1 Sb at 2.03 Å, where O had 1 P at 1.56 Å and 1 Sb at 1.96 Å. At a charge of +1, it has 1 P at 1.61 Å, 1 O at 1.66 Å and 1 Sb at 2.09 Å, where O had 1 P at 1.56 Å and 1 Sb at 1.96 Å, and one O atom has moved 1.1 Å towards the defect's site.", "In the study in r²SCAN, the last hole at a charge of +1 is bound hardly more deeply, if at all, than one that traps itself in the perfect crystal, which gains 1.06 eV with its self-interaction avoided. So it may belong or pass to the host, and that charge may not be stable. HSE06 often makes so wide a gap too narrow, by a few tenths of an eV or, in the widest, by over 2 eV, so levels may lie further from one edge or both than is given, and one just inside the true gap may be missed."], "on_the_method": {"known_error": "Only two deep acceptors' levels were checked, which were 0.06 and 0.13 eV deeper than measured."}}, "run_times": {"this_property": ["Our DFT code, r²SCAN single point (12 atoms, 75 k-points): 6 s on 4 vCPUs (AMD EPYC).", "Our DFT code, HSE06 single point with band energies (12 atoms, 32 k-points, bands at 1 k-point): 22 s on 16 vCPUs (AMD EPYC).", "Our DFT code, r²SCAN single point with band energies (12 atoms, 144 k-points, bands at 4 k-points): 9 s on 4 vCPUs (AMD EPYC).", "Our DFT code, r²SCAN DFPT Γ-point phonons, permittivity and Born charges with their ground state (12 atoms, 75 k-points, further k-points of its own for the field's response): 21 s on 16 vCPUs (AMD EPYC).", "pydefect, finite-size charge corrections, 12 runs: 2 to 3 s each on 4 vCPUs (AMD EPYC), summing to 27 s.", "Its runs, timed or not, include those on the perfect crystal, and the semilocal search for the defect's structures."]}}